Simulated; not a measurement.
{"material": "amorphous Sm₂O₃ on 4H-SiC", "family": "amorphous insulators on GaN and silicon carbide", "design": {"channel": "4H-SiC", "host": "Sm", "guest": null, "share": 0.4, "nitrogen": 0}, "what": "one periodic stack of amorphous Sm₂O₃ and 4H-SiC(0001), with two interfaces", "formula": "Sm36C120H24O66Si120", "method": "Quenched from the melt with the learned potential PET-MAD, and partly relaxed in r²SCAN (our DFT code) with the channel's inner planes held. The barriers use this stack's line-up, HSE06 edges for the channel, and dielectric-dependent PBE0 edges for the vibrating glass. The channel is two mirrored halves, whose backs are capped with hydrogen and face each other across a gap.", "check_against_measurements": {"summary": "Barriers for holes were compared with 18 photoemission values from three groups, mostly of simple oxides on GaN. A change of insulator within one group's values was 0.63 eV off, against 1.03 eV for predicting no change, but among the metal oxides alone it was hardly better than predicting no change. Barriers for electrons failed the same check (1.6 eV off, no better than no change), and oxynitrides, the interface's own dipole and the other properties are unchecked.", "properties": {"barrier for holes": {"bar": "missed, with an error in a change of 0.63 eV, where 0.5 was allowed and predicting no change gives 1.03", "least_change_taken_as_resolved": "0.65 eV"}}, "failed": {"barrier for electrons": "an error in a change of 1.63 eV, against a bar of 0.50 and 1.60 for predicting no change"}}, "known_limit": "Against 12 measured cases on GaN and SiC, ten of this method's conduction edges were within about 0.8 eV, as often high as low. MgO's was about 3 eV too low, and that of an oxide of Al and Ti 1.5 eV too high. So a change in the barrier for electrons between insulators was no better than predicting none. Where our DFT code holds a lanthanide's 4f shell in the core, it uses pslibrary's PAW files with an added f projector. That projector was set by agreement with VASP, so a repeat in VASP isn't wholly independent.", "caveats": ["The learned potential treated Sm as Y. DFT has Sm with its 4f shell in the core, so the edges leave out any 4f levels.", "By our own rule, a cell is partly crystallised if its cations' strongest Bragg peak is over half a perfect crystal's. Glassy ones have 0.15 to 0.4 of it, and some lie between.", "The hybrid's gaps of these glasses can miss those of real films by about 2 eV either way. Silica's is 9.9 eV against a measured 8.9 (Afanas'ev and Stesmans, 2000), and MgO's barriers on GaN are 2.3 eV for holes and 0.1 for electrons, against a measured 1.2 and 2.8 (Supardan and colleagues, 2019)."], "caution": "Some of these results are doubtful; see the notes after them.", "quench_ps": 13.8, "partly_crystallised": false, "strongest_bragg_peak_of_the_cations": 0.318, "barriers_ev": {"electrons": -0.942, "holes": 2.817}, "r2scan_gap_at_one_k_point_ev": 1.372, "largest_force_left_ev_angstrom": 0.183, "structure_from_learned_potential": {"lattice_angstrom": [[9.228, 5.328, 0.0], [-9.228, 5.328, 0.0], [0.0, 0.0, 47.305]], "sites_fractional": [["Si", 0.0065, 0.512, 0.5785], ["Si", 0.1652, 0.8379, 0.5799], ["Si", 0.0031, 0.0056, 0.5793], ["Si", 0.1631, 0.3413, 0.5792], ["Si", 0.3433, 0.6693, 0.5789], ["Si", 0.3386, 0.1721, 0.58], ["Si", 0.5024, 0.4995, 0.5809], ["Si", 0.6685, 0.842, 0.5791], ["Si", 0.494, 0.9992, 0.5786], ["Si", 0.6746, 0.3346, 0.5791], ["Si", 0.8301, 0.669, 0.58], ["Si", 0.8321, 0.169, 0.58], ["C", 0.1755, 0.675, 0.5662], ["C", 0.3302, 0.0033, 0.5659], ["C", 0.1698, 0.1735, 0.5669], ["C", 0.3361, 0.5001, 0.5662], ["C", 0.5023, 0.8375, 0.5651], ["C", 0.506, 0.3364, 0.5667], ["C", 0.6643, 0.67, 0.5669], ["C", 0.8367, 0.0051, 0.5663], ["C", 0.6652, 0.1652, 0.5658], ["C", 0.8358, 0.5055, 0.566], ["C", 0.9984, 0.8356, 0.5663], ["C", 0.9969, 0.338, 0.5659], ["Si", 0.1686, 0.6685, 0.5263], ["Si", 0.3324, 0.0005, 0.5262], ["Si", 0.1674, 0.1679, 0.5265], ["Si", 0.3341, 0.4998, 0.5263], ["Si", 0.5003, 0.8339, 0.5258], ["Si", 0.501, 0.334, 0.5265], ["Si", 0.6659, 0.667, 0.5266], ["Si", 0.8338, 0.0009, 0.5262], ["Si", 0.6665, 0.1663, 0.5261], ["Si", 0.8336, 0.5009, 0.5262], ["Si", 0.9996, 0.8335, 0.5264], ["Si", 0.999, 0.3339, 0.5262], ["C", 0.1667, 0.5, 0.5129], ["C", 0.3333, 0.8333, 0.5129], ["C", 0.1667, 1.0, 0.5129], ["C", 0.3333, 0.3333, 0.5129], ["C", 0.5, 0.6667, 0.5129], ["C", 0.5, 0.1667, 0.5129], ["C", 0.6667, 0.5, 0.5129], ["C", 0.8333, 0.8333, 0.5129], ["C", 0.6667, 1.0, 0.5129], ["C", 0.8333, 0.3333, 0.5129], ["C", 0.0, 0.6667, 0.5129], ["C", 0.0, 0.1667, 0.5129], ["Si", 0.1667, 0.5, 0.4729], ["Si", 0.3333, 0.8333, 0.4729], ["Si", 0.1667, 1.0, 0.4729], ["Si", 0.3333, 0.3333, 0.4729], ["Si", 0.5, 0.6667, 0.4729], ["Si", 0.5, 0.1667, 0.4729], ["Si", 0.6667, 0.5, 0.4729], ["Si", 0.8333, 0.8333, 0.4729], ["Si", 0.6667, 1.0, 0.4729], ["Si", 0.8333, 0.3333, 0.4729], ["Si", 0.0, 0.6667, 0.4729], ["Si", 0.0, 0.1667, 0.4729], ["C", 0.1667, 0.6667, 0.4595], ["C", 0.3333, 0.0, 0.4595], ["C", 0.1667, 0.1667, 0.4595], ["C", 0.3333, 0.5, 0.4595], ["C", 0.5, 0.8333, 0.4595], ["C", 0.5, 0.3333, 0.4595], ["C", 0.6667, 0.6667, 0.4595], ["C", 0.8333, 0.0, 0.4595], ["C", 0.6667, 0.1667, 0.4595], ["C", 0.8333, 0.5, 0.4595], ["C", 0.0, 0.8333, 0.4595], ["C", 0.0, 0.3333, 0.4595], ["Si", 0.1667, 0.6667, 0.4196], ["Si", 0.3333, 0.0, 0.4196], ["Si", 0.1667, 0.1667, 0.4196], ["Si", 0.3333, 0.5, 0.4196], ["Si", 0.5, 0.8333, 0.4196], ["Si", 0.5, 0.3333, 0.4196], ["Si", 0.6667, 0.6667, 0.4196], ["Si", 0.8333, 0.0, 0.4196], ["Si", 0.6667, 0.1667, 0.4196], ["Si", 0.8333, 0.5, 0.4196], ["Si", 0.0, 0.8333, 0.4196], ["Si", 0.0, 0.3333, 0.4196], ["C", 1.0, 0.5, 0.4064], ["C", 0.1667, 0.8333, 0.4064], ["C", 0.0, 0.0, 0.4064], ["C", 0.1667, 0.3333, 0.4064], ["C", 0.3333, 0.6667, 0.4064], ["C", 0.3333, 0.1667, 0.4064], ["C", 0.5, 0.5, 0.4064], ["C", 0.6667, 0.8333, 0.4064], ["C", 0.5, 1.0, 0.4064], ["C", 0.6667, 0.3333, 0.4064], ["C", 0.8333, 0.6667, 0.4064], ["C", 0.8333, 0.1667, 0.4064], ["Si", 1.0, 0.5, 0.3664], ["Si", 0.1667, 0.8333, 0.3664], ["Si", 0.0, 0.0, 0.3664], ["Si", 0.1667, 0.3333, 0.3664], ["Si", 0.3333, 0.6667, 0.3664], ["Si", 0.3333, 0.1667, 0.3664], ["Si", 0.5, 0.5, 0.3664], ["Si", 0.6667, 0.8333, 0.3664], ["Si", 0.5, 1.0, 0.3664], ["Si", 0.6667, 0.3333, 0.3664], ["Si", 0.8333, 0.6667, 0.3664], ["Si", 0.8333, 0.1667, 0.3664], ["C", 0.1667, 0.6667, 0.3531], ["C", 0.3333, 0.0, 0.3531], ["C", 0.1667, 0.1667, 0.3531], ["C", 0.3333, 0.5, 0.3531], ["C", 0.5, 0.8333, 0.3531], ["C", 0.5, 0.3333, 0.3531], ["C", 0.6667, 0.6667, 0.3531], ["C", 0.8333, 0.0, 0.3531], ["C", 0.6667, 0.1667, 0.3531], ["C", 0.8333, 0.5, 0.3531], ["C", 0.0, 0.8333, 0.3531], ["C", 0.0, 0.3333, 0.3531], ["H", 0.1667, 0.6667, 0.3305], ["H", 0.3333, 0.0, 0.3305], ["H", 0.1667, 0.1667, 0.3305], ["H", 0.3333, 0.5, 0.3305], ["H", 0.5, 0.8333, 0.3305], ["H", 0.5, 0.3333, 0.3305], ["H", 0.6667, 0.6667, 0.3305], ["H", 0.8333, 0.0, 0.3305], ["H", 0.6667, 0.1667, 0.3305], ["H", 0.8333, 0.5, 0.3305], ["H", 0.0, 0.8333, 0.3305], ["H", 0.0, 0.3333, 0.3305], ["Si", 0.9994, 0.4997, 0.9988], ["Si", 0.1653, 0.8372, 0.0009], ["Si", 0.9951, 0.9969, 0.9998], ["Si", 0.16, 0.3291, 0.9995], ["Si", 0.331, 0.673, 0.9996], ["Si", 0.3319, 0.1721, 0.0001], ["Si", 0.4975, 0.5002, 0.0002], ["Si", 0.6627, 0.8321, 0.9987], ["Si", 0.4936, 0.0008, 0.0], ["Si", 0.664, 0.3316, 0.9987], ["Si", 0.8306, 0.6652, 0.9994], ["Si", 0.8281, 0.1617, 0.9981], ["C", 0.1639, 0.6681, 0.0132], ["C", 0.3305, 0.0035, 0.0138], ["C", 0.1625, 0.1659, 0.0133], ["C", 0.3287, 0.5002, 0.012], ["C", 0.498, 0.8352, 0.0132], ["C", 0.4999, 0.3357, 0.0134], ["C", 0.6647, 0.6665, 0.0126], ["C", 0.8293, 0.9981, 0.013], ["C", 0.6642, 0.1658, 0.0123], ["C", 0.8318, 0.499, 0.0124], ["C", 0.9959, 0.8314, 0.0133], ["C", 0.9951, 0.3307, 0.0121], ["Si", 0.1661, 0.6668, 0.0531], ["Si", 0.333, 0.0007, 0.0533], ["Si", 0.1658, 0.1666, 0.0531], ["Si", 0.3323, 0.4999, 0.0527], ["Si", 0.4999, 0.8339, 0.053], ["Si", 0.5003, 0.3338, 0.0531], ["Si", 0.6666, 0.6668, 0.0529], ["Si", 0.8324, 0.9998, 0.0528], ["Si", 0.6666, 0.1666, 0.0526], ["Si", 0.8331, 0.4998, 0.0527], ["Si", 0.999, 0.8327, 0.0532], ["Si", 0.9988, 0.3325, 0.0526], ["C", 0.1667, 0.5, 0.0664], ["C", 0.3333, 0.8333, 0.0664], ["C", 0.1667, 1.0, 0.0664], ["C", 0.3333, 0.3333, 0.0664], ["C", 0.5, 0.6667, 0.0664], ["C", 0.5, 0.1667, 0.0664], ["C", 0.6667, 0.5, 0.0664], ["C", 0.8333, 0.8333, 0.0664], ["C", 0.6667, 1.0, 0.0664], ["C", 0.8333, 0.3333, 0.0664], ["C", 0.0, 0.6667, 0.0664], ["C", 0.0, 0.1667, 0.0664], ["Si", 0.1667, 0.5, 0.1065], ["Si", 0.3333, 0.8333, 0.1065], ["Si", 0.1667, 1.0, 0.1065], ["Si", 0.3333, 0.3333, 0.1065], ["Si", 0.5, 0.6667, 0.1065], ["Si", 0.5, 0.1667, 0.1065], ["Si", 0.6667, 0.5, 0.1065], ["Si", 0.8333, 0.8333, 0.1065], ["Si", 0.6667, 1.0, 0.1065], ["Si", 0.8333, 0.3333, 0.1065], ["Si", 0.0, 0.6667, 0.1065], ["Si", 0.0, 0.1667, 0.1065], ["C", 0.1667, 0.6667, 0.1198], ["C", 0.3333, 0.0, 0.1198], ["C", 0.1667, 0.1667, 0.1198], ["C", 0.3333, 0.5, 0.1198], ["C", 0.5, 0.8333, 0.1198], ["C", 0.5, 0.3333, 0.1198], ["C", 0.6667, 0.6667, 0.1198], ["C", 0.8333, 0.0, 0.1198], ["C", 0.6667, 0.1667, 0.1198], ["C", 0.8333, 0.5, 0.1198], ["C", 0.0, 0.8333, 0.1198], ["C", 0.0, 0.3333, 0.1198], ["Si", 0.1667, 0.6667, 0.1597], ["Si", 0.3333, 0.0, 0.1597], ["Si", 0.1667, 0.1667, 0.1597], ["Si", 0.3333, 0.5, 0.1597], ["Si", 0.5, 0.8333, 0.1597], ["Si", 0.5, 0.3333, 0.1597], ["Si", 0.6667, 0.6667, 0.1597], ["Si", 0.8333, 0.0, 0.1597], ["Si", 0.6667, 0.1667, 0.1597], ["Si", 0.8333, 0.5, 0.1597], ["Si", 0.0, 0.8333, 0.1597], ["Si", 0.0, 0.3333, 0.1597], ["C", 1.0, 0.5, 0.1729], ["C", 0.1667, 0.8333, 0.1729], ["C", 0.0, 0.0, 0.1729], ["C", 0.1667, 0.3333, 0.1729], ["C", 0.3333, 0.6667, 0.1729], ["C", 0.3333, 0.1667, 0.1729], ["C", 0.5, 0.5, 0.1729], ["C", 0.6667, 0.8333, 0.1729], ["C", 0.5, 1.0, 0.1729], ["C", 0.6667, 0.3333, 0.1729], ["C", 0.8333, 0.6667, 0.1729], ["C", 0.8333, 0.1667, 0.1729], ["Si", 1.0, 0.5, 0.2129], ["Si", 0.1667, 0.8333, 0.2129], ["Si", 0.0, 0.0, 0.2129], ["Si", 0.1667, 0.3333, 0.2129], ["Si", 0.3333, 0.6667, 0.2129], ["Si", 0.3333, 0.1667, 0.2129], ["Si", 0.5, 0.5, 0.2129], ["Si", 0.6667, 0.8333, 0.2129], ["Si", 0.5, 1.0, 0.2129], ["Si", 0.6667, 0.3333, 0.2129], ["Si", 0.8333, 0.6667, 0.2129], ["Si", 0.8333, 0.1667, 0.2129], ["C", 0.1667, 0.6667, 0.2262], ["C", 0.3333, 0.0, 0.2262], ["C", 0.1667, 0.1667, 0.2262], ["C", 0.3333, 0.5, 0.2262], ["C", 0.5, 0.8333, 0.2262], ["C", 0.5, 0.3333, 0.2262], ["C", 0.6667, 0.6667, 0.2262], ["C", 0.8333, 0.0, 0.2262], ["C", 0.6667, 0.1667, 0.2262], ["C", 0.8333, 0.5, 0.2262], ["C", 0.0, 0.8333, 0.2262], ["C", 0.0, 0.3333, 0.2262], ["H", 0.1667, 0.6667, 0.2489], ["H", 0.3333, 0.0, 0.2489], ["H", 0.1667, 0.1667, 0.2489], ["H", 0.3333, 0.5, 0.2489], ["H", 0.5, 0.8333, 0.2489], ["H", 0.5, 0.3333, 0.2489], ["H", 0.6667, 0.6667, 0.2489], ["H", 0.8333, 0.0, 0.2489], ["H", 0.6667, 0.1667, 0.2489], ["H", 0.8333, 0.5, 0.2489], ["H", 0.0, 0.8333, 0.2489], ["H", 0.0, 0.3333, 0.2489], ["O", 0.4731, 0.81, 0.6674], ["O", 0.5502, 0.5119, 0.8979], ["Sm", 0.8623, 0.3547, 0.8165], ["Sm", 0.627, 0.0237, 0.6434], ["O", 0.051, 0.9136, 0.7941], ["Sm", 0.7145, 0.2311, 0.8844], ["O", 0.4956, 0.5027, 0.965], ["O", 0.933, 0.9845, 0.8474], ["O", 0.949, 0.7073, 0.845], ["O", 0.6088, 0.0503, 0.8551], ["O", 0.7741, 0.8095, 0.6669], ["Sm", 0.7075, 0.2558, 0.705], ["O", 0.606, 0.3471, 0.738], ["O", 0.8237, 0.1663, 0.6147], ["Sm", 0.8202, 0.5122, 0.7587], ["O", 0.01, 0.5075, 0.9643], ["O", 0.4734, 0.9858, 0.6126], ["O", 0.695, 0.3311, 0.6135], ["O", 0.6664, 0.8598, 0.6139], ["O", 0.4096, 0.2466, 0.7885], ["Sm", 0.8015, 0.0968, 0.7652], ["Sm", 0.39, 0.8891, 0.8786], ["O", 0.1538, 0.3236, 0.9639], ["Sm", 0.4261, 0.1603, 0.8293], ["Sm", 0.6285, 0.9751, 0.9383], ["O", 0.5301, 0.8005, 0.8935], ["O", 0.1748, 0.783, 0.9037], ["O", 0.1454, 0.0713, 0.9116], ["Sm", 0.1081, 0.9813, 0.8706], ["O", 0.7019, 0.5974, 0.7828], ["Sm", 0.3105, 0.028, 0.9377], ["O", 0.8055, 0.0842, 0.9034], ["O", 0.3674, 0.6669, 0.6132], ["O", 0.6598, 0.3327, 0.9642], ["O", 0.8193, 0.6726, 0.6144], ["Sm", 0.1918, 0.2154, 0.6379], ["Sm", 0.3953, 0.8559, 0.7082], ["O", 0.9929, 0.2745, 0.7903], ["O", 0.3627, 0.9647, 0.797], ["O", 0.233, 0.1766, 0.8417], ["Sm", 0.9692, 0.835, 0.6419], ["O", 0.8233, 0.1455, 0.9631], ["Sm", 0.7366, 0.5566, 0.8676], ["Sm", 0.1264, 0.4823, 0.7606], ["O", 0.9439, 0.7052, 0.7325], ["O", 0.0776, 0.04, 0.672], ["Sm", 0.7251, 0.9389, 0.8656], ["Sm", 0.1701, 0.7886, 0.8167], ["Sm", 0.0604, 0.1254, 0.8121], ["Sm", 0.8775, 0.0062, 0.6916], ["Sm", 0.9106, 0.3684, 0.6424], ["O", 0.7759, 0.4224, 0.6719], ["Sm", 0.5606, 0.3404, 0.6458], ["Sm", 0.0045, 0.138, 0.9358], ["Sm", 0.4351, 0.5942, 0.8729], ["O", 0.6545, 0.8292, 0.9644], ["Sm", 0.2962, 0.0791, 0.6869], ["O", 0.0144, 0.0139, 0.6142], ["Sm", 0.0619, 0.9204, 0.7483], ["O", 0.9213, 0.4075, 0.7308], ["O", 0.8124, 0.1579, 0.6757], ["O", 0.4804, 0.0015, 0.9655], ["O", 0.1669, 0.8474, 0.9661], ["O", 0.2904, 0.014, 0.7306], ["O", 0.8094, 0.9654, 0.7966], ["O", 0.2614, 0.6794, 0.8496], ["O", 0.3504, 0.1853, 0.6148], ["O", 0.3301, 0.6808, 0.965], ["Sm", 0.32, 0.512, 0.9425], ["O", 0.3143, 0.4737, 0.7632], ["O", 0.8297, 0.6588, 0.9639], ["O", 0.9365, 0.0276, 0.736], ["O", 0.7051, 0.2292, 0.7841], ["O", 0.2738, 0.9535, 0.8506], ["O", 0.6526, 0.7019, 0.8485], ["O", 0.3349, 0.1851, 0.966], ["O", 0.0992, 0.5268, 0.6663], ["O", 0.5031, 0.0756, 0.9085], ["O", 0.3663, 0.2953, 0.6696], ["O", 0.5995, 0.0349, 0.7322], ["Sm", 0.2342, 0.7148, 0.64], ["Sm", 0.8187, 0.7792, 0.8128], ["O", 0.2019, 0.8324, 0.6788], ["O", 0.1522, 0.8359, 0.6148], ["O", 0.8401, 0.5175, 0.905], ["Sm", 0.5651, 0.6889, 0.6425], ["Sm", 0.0365, 0.6086, 0.7017], ["Sm", 0.4797, 0.1154, 0.7634], ["O", 0.0047, 0.5576, 0.791], ["O", 0.0243, 0.5375, 0.6125], ["O", 0.9244, 0.3579, 0.8601], ["O", 0.1479, 0.3505, 0.6135], ["Sm", 0.0154, 0.6721, 0.9399], ["O", 0.6519, 0.3431, 0.8481], ["O", 0.9925, 0.9933, 0.9657], ["O", 0.5099, 0.4938, 0.6163], ["Sm", 0.4878, 0.4396, 0.7658], ["Sm", 0.6537, 0.4879, 0.9384], ["Sm", 0.0872, 0.5612, 0.8794], ["O", 0.5177, 0.1277, 0.6735], ["O", 0.2249, 0.6689, 0.7285], ["O", 0.2357, 0.5031, 0.8997]]}, "structure_after_r2scan": {"lattice_angstrom": [[9.228, 5.328, 0.0], [-9.228, 5.328, 0.0], [0.0, 0.0, 47.305]], "sites_fractional": [["Si", 0.005, 0.5113, 0.5783], ["Si", 0.1637, 0.8361, 0.5792], ["Si", 0.0006, 0.0012, 0.5797], ["Si", 0.1608, 0.3394, 0.5787], ["Si", 0.3437, 0.6652, 0.5777], ["Si", 0.338, 0.1678, 0.5802], ["Si", 0.4982, 0.494, 0.5799], ["Si", 0.6683, 0.8395, 0.5785], ["Si", 0.4883, 0.9912, 0.5778], ["Si", 0.6721, 0.3273, 0.5792], ["Si", 0.8245, 0.662, 0.5803], ["Si", 0.833, 0.1651, 0.5784], ["C", 0.1751, 0.6729, 0.5661], ["C", 0.3283, 0.0007, 0.5653], ["C", 0.1684, 0.1706, 0.5677], ["C", 0.3333, 0.4953, 0.5654], ["C", 0.5019, 0.8339, 0.5644], ["C", 0.5049, 0.332, 0.5667], ["C", 0.6619, 0.6663, 0.5668], ["C", 0.8367, 0.0015, 0.5656], ["C", 0.6626, 0.159, 0.5658], ["C", 0.8328, 0.5007, 0.5663], ["C", 0.9945, 0.8306, 0.5667], ["C", 0.9958, 0.3373, 0.5655], ["Si", 0.1687, 0.6683, 0.5261], ["Si", 0.3322, 0.0003, 0.5258], ["Si", 0.1672, 0.1674, 0.5267], ["Si", 0.3335, 0.4989, 0.5258], ["Si", 0.5005, 0.8335, 0.5254], ["Si", 0.5009, 0.333, 0.5264], ["Si", 0.6656, 0.6665, 0.5264], ["Si", 0.834, 0.0, 0.5259], ["Si", 0.6657, 0.165, 0.526], ["Si", 0.8329, 0.5001, 0.5262], ["Si", 0.9985, 0.8326, 0.5264], ["Si", 0.999, 0.334, 0.5258], ["C", 0.1667, 0.5, 0.5129], ["C", 0.3333, 0.8333, 0.5129], ["C", 0.1667, 1.0, 0.5129], ["C", 0.3333, 0.3333, 0.5129], ["C", 0.5, 0.6667, 0.5129], ["C", 0.5, 0.1667, 0.5129], ["C", 0.6667, 0.5, 0.5129], ["C", 0.8333, 0.8333, 0.5129], ["C", 0.6667, 1.0, 0.5129], ["C", 0.8333, 0.3333, 0.5129], ["C", 0.0, 0.6667, 0.5129], ["C", 0.0, 0.1667, 0.5129], ["Si", 0.1667, 0.5, 0.4729], ["Si", 0.3333, 0.8333, 0.4729], ["Si", 0.1667, 1.0, 0.4729], ["Si", 0.3333, 0.3333, 0.4729], ["Si", 0.5, 0.6667, 0.4729], ["Si", 0.5, 0.1667, 0.4729], ["Si", 0.6667, 0.5, 0.4729], ["Si", 0.8333, 0.8333, 0.4729], ["Si", 0.6667, 1.0, 0.4729], ["Si", 0.8333, 0.3333, 0.4729], ["Si", 0.0, 0.6667, 0.4729], ["Si", 0.0, 0.1667, 0.4729], ["C", 0.1667, 0.6667, 0.4595], ["C", 0.3333, 0.0, 0.4595], ["C", 0.1667, 0.1667, 0.4595], ["C", 0.3333, 0.5, 0.4595], ["C", 0.5, 0.8333, 0.4595], ["C", 0.5, 0.3333, 0.4595], ["C", 0.6667, 0.6667, 0.4595], ["C", 0.8333, 0.0, 0.4595], ["C", 0.6667, 0.1667, 0.4595], ["C", 0.8333, 0.5, 0.4595], ["C", 0.0, 0.8333, 0.4595], ["C", 0.0, 0.3333, 0.4595], ["Si", 0.1667, 0.6667, 0.4196], ["Si", 0.3333, 0.0, 0.4196], ["Si", 0.1667, 0.1667, 0.4196], ["Si", 0.3333, 0.5, 0.4196], ["Si", 0.5, 0.8333, 0.4196], ["Si", 0.5, 0.3333, 0.4196], ["Si", 0.6667, 0.6667, 0.4196], ["Si", 0.8333, 0.0, 0.4196], ["Si", 0.6667, 0.1667, 0.4196], ["Si", 0.8333, 0.5, 0.4196], ["Si", 0.0, 0.8333, 0.4196], ["Si", 0.0, 0.3333, 0.4196], ["C", 1.0, 0.5, 0.4064], ["C", 0.1667, 0.8333, 0.4064], ["C", 0.0, 0.0, 0.4064], ["C", 0.1667, 0.3333, 0.4064], ["C", 0.3333, 0.6667, 0.4064], ["C", 0.3333, 0.1667, 0.4064], ["C", 0.5, 0.5, 0.4064], ["C", 0.6667, 0.8333, 0.4064], ["C", 0.5, 1.0, 0.4064], ["C", 0.6667, 0.3333, 0.4064], ["C", 0.8333, 0.6667, 0.4064], ["C", 0.8333, 0.1667, 0.4064], ["Si", 1.0, 0.5, 0.3664], ["Si", 0.1667, 0.8333, 0.3664], ["Si", 0.0, 0.0, 0.3664], ["Si", 0.1667, 0.3333, 0.3664], ["Si", 0.3333, 0.6667, 0.3664], ["Si", 0.3333, 0.1667, 0.3664], ["Si", 0.5, 0.5, 0.3664], ["Si", 0.6667, 0.8333, 0.3664], ["Si", 0.5, 1.0, 0.3664], ["Si", 0.6667, 0.3333, 0.3664], ["Si", 0.8333, 0.6667, 0.3664], ["Si", 0.8333, 0.1667, 0.3664], ["C", 0.1667, 0.6667, 0.3531], ["C", 0.3333, 0.0, 0.3531], ["C", 0.1667, 0.1667, 0.3531], ["C", 0.3333, 0.5, 0.3531], ["C", 0.5, 0.8333, 0.3531], ["C", 0.5, 0.3333, 0.3531], ["C", 0.6667, 0.6667, 0.3531], ["C", 0.8333, 0.0, 0.3531], ["C", 0.6667, 0.1667, 0.3531], ["C", 0.8333, 0.5, 0.3531], ["C", 0.0, 0.8333, 0.3531], ["C", 0.0, 0.3333, 0.3531], ["H", 0.1667, 0.6667, 0.3305], ["H", 0.3333, 0.0, 0.3305], ["H", 0.1667, 0.1667, 0.3305], ["H", 0.3333, 0.5, 0.3305], ["H", 0.5, 0.8333, 0.3305], ["H", 0.5, 0.3333, 0.3305], ["H", 0.6667, 0.6667, 0.3305], ["H", 0.8333, 0.0, 0.3305], ["H", 0.6667, 0.1667, 0.3305], ["H", 0.8333, 0.5, 0.3305], ["H", 0.0, 0.8333, 0.3305], ["H", 0.0, 0.3333, 0.3305], ["Si", 0.9988, 0.4953, 0.0001], ["Si", 0.169, 0.8397, 0.002], ["Si", 0.997, 0.9965, 0.0001], ["Si", 0.1654, 0.332, 0.0001], ["Si", 0.3302, 0.6736, 0.0004], ["Si", 0.3333, 0.172, 0.0006], ["Si", 0.5042, 0.4993, 0.0014], ["Si", 0.663, 0.8276, 0.9997], ["Si", 0.4987, 0.0003, 0.0006], ["Si", 0.6658, 0.3283, 0.9996], ["Si", 0.8368, 0.666, 0.0001], ["Si", 0.8327, 0.1617, 0.9988], ["C", 0.1632, 0.6673, 0.0137], ["C", 0.3352, 0.0047, 0.0141], ["C", 0.1642, 0.1661, 0.0134], ["C", 0.3342, 0.5024, 0.012], ["C", 0.4993, 0.8336, 0.0136], ["C", 0.5019, 0.3333, 0.014], ["C", 0.6696, 0.6659, 0.0134], ["C", 0.8303, 0.9959, 0.013], ["C", 0.6682, 0.1647, 0.013], ["C", 0.8326, 0.4971, 0.013], ["C", 0.9994, 0.8328, 0.0138], ["C", 0.9988, 0.3297, 0.0129], ["Si", 0.1658, 0.6667, 0.0534], ["Si", 0.3339, 0.0011, 0.0535], ["Si", 0.1658, 0.1664, 0.0532], ["Si", 0.3333, 0.5004, 0.0528], ["Si", 0.5001, 0.8336, 0.0532], ["Si", 0.5006, 0.3332, 0.0534], ["Si", 0.6677, 0.6668, 0.0533], ["Si", 0.8325, 0.9992, 0.0529], ["Si", 0.6673, 0.1663, 0.0529], ["Si", 0.833, 0.4994, 0.0529], ["Si", 0.9994, 0.833, 0.0534], ["Si", 0.9992, 0.332, 0.053], ["C", 0.1667, 0.5, 0.0664], ["C", 0.3333, 0.8333, 0.0664], ["C", 0.1667, 1.0, 0.0664], ["C", 0.3333, 0.3333, 0.0664], ["C", 0.5, 0.6667, 0.0664], ["C", 0.5, 0.1667, 0.0664], ["C", 0.6667, 0.5, 0.0664], ["C", 0.8333, 0.8333, 0.0664], ["C", 0.6667, 1.0, 0.0664], ["C", 0.8333, 0.3333, 0.0664], ["C", 0.0, 0.6667, 0.0664], ["C", 0.0, 0.1667, 0.0664], ["Si", 0.1667, 0.5, 0.1065], ["Si", 0.3333, 0.8333, 0.1065], ["Si", 0.1667, 1.0, 0.1065], ["Si", 0.3333, 0.3333, 0.1065], ["Si", 0.5, 0.6667, 0.1065], ["Si", 0.5, 0.1667, 0.1065], ["Si", 0.6667, 0.5, 0.1065], ["Si", 0.8333, 0.8333, 0.1065], ["Si", 0.6667, 1.0, 0.1065], ["Si", 0.8333, 0.3333, 0.1065], ["Si", 0.0, 0.6667, 0.1065], ["Si", 0.0, 0.1667, 0.1065], ["C", 0.1667, 0.6667, 0.1198], ["C", 0.3333, 0.0, 0.1198], ["C", 0.1667, 0.1667, 0.1198], ["C", 0.3333, 0.5, 0.1198], ["C", 0.5, 0.8333, 0.1198], ["C", 0.5, 0.3333, 0.1198], ["C", 0.6667, 0.6667, 0.1198], ["C", 0.8333, 0.0, 0.1198], ["C", 0.6667, 0.1667, 0.1198], ["C", 0.8333, 0.5, 0.1198], ["C", 0.0, 0.8333, 0.1198], ["C", 0.0, 0.3333, 0.1198], ["Si", 0.1667, 0.6667, 0.1597], ["Si", 0.3333, 0.0, 0.1597], ["Si", 0.1667, 0.1667, 0.1597], ["Si", 0.3333, 0.5, 0.1597], ["Si", 0.5, 0.8333, 0.1597], ["Si", 0.5, 0.3333, 0.1597], ["Si", 0.6667, 0.6667, 0.1597], ["Si", 0.8333, 0.0, 0.1597], ["Si", 0.6667, 0.1667, 0.1597], ["Si", 0.8333, 0.5, 0.1597], ["Si", 0.0, 0.8333, 0.1597], ["Si", 0.0, 0.3333, 0.1597], ["C", 1.0, 0.5, 0.1729], ["C", 0.1667, 0.8333, 0.1729], ["C", 0.0, 0.0, 0.1729], ["C", 0.1667, 0.3333, 0.1729], ["C", 0.3333, 0.6667, 0.1729], ["C", 0.3333, 0.1667, 0.1729], ["C", 0.5, 0.5, 0.1729], ["C", 0.6667, 0.8333, 0.1729], ["C", 0.5, 1.0, 0.1729], ["C", 0.6667, 0.3333, 0.1729], ["C", 0.8333, 0.6667, 0.1729], ["C", 0.8333, 0.1667, 0.1729], ["Si", 1.0, 0.5, 0.2129], ["Si", 0.1667, 0.8333, 0.2129], ["Si", 0.0, 0.0, 0.2129], ["Si", 0.1667, 0.3333, 0.2129], ["Si", 0.3333, 0.6667, 0.2129], ["Si", 0.3333, 0.1667, 0.2129], ["Si", 0.5, 0.5, 0.2129], ["Si", 0.6667, 0.8333, 0.2129], ["Si", 0.5, 1.0, 0.2129], ["Si", 0.6667, 0.3333, 0.2129], ["Si", 0.8333, 0.6667, 0.2129], ["Si", 0.8333, 0.1667, 0.2129], ["C", 0.1667, 0.6667, 0.2262], ["C", 0.3333, 0.0, 0.2262], ["C", 0.1667, 0.1667, 0.2262], ["C", 0.3333, 0.5, 0.2262], ["C", 0.5, 0.8333, 0.2262], ["C", 0.5, 0.3333, 0.2262], ["C", 0.6667, 0.6667, 0.2262], ["C", 0.8333, 0.0, 0.2262], ["C", 0.6667, 0.1667, 0.2262], ["C", 0.8333, 0.5, 0.2262], ["C", 0.0, 0.8333, 0.2262], ["C", 0.0, 0.3333, 0.2262], ["H", 0.1667, 0.6667, 0.2489], ["H", 0.3333, 0.0, 0.2489], ["H", 0.1667, 0.1667, 0.2489], ["H", 0.3333, 0.5, 0.2489], ["H", 0.5, 0.8333, 0.2489], ["H", 0.5, 0.3333, 0.2489], ["H", 0.6667, 0.6667, 0.2489], ["H", 0.8333, 0.0, 0.2489], ["H", 0.6667, 0.1667, 0.2489], ["H", 0.8333, 0.5, 0.2489], ["H", 0.0, 0.8333, 0.2489], ["H", 0.0, 0.3333, 0.2489], ["O", 0.4817, 0.8178, 0.6664], ["O", 0.5917, 0.5171, 0.8953], ["Sm", 0.8777, 0.3201, 0.8213], ["Sm", 0.6334, 0.0356, 0.6401], ["O", 0.091, 0.9399, 0.7893], ["Sm", 0.7576, 0.256, 0.8902], ["O", 0.5139, 0.5001, 0.9664], ["O", 0.9861, 0.0362, 0.8386], ["O", 0.0022, 0.7588, 0.8446], ["O", 0.6507, 0.0937, 0.8522], ["O", 0.7665, 0.7813, 0.6698], ["Sm", 0.7214, 0.2525, 0.7047], ["O", 0.6156, 0.3479, 0.7375], ["O", 0.8345, 0.1612, 0.6129], ["Sm", 0.8251, 0.4878, 0.7644], ["O", 0.0032, 0.4908, 0.9657], ["O", 0.4548, 0.9624, 0.6117], ["O", 0.6908, 0.3116, 0.6137], ["O", 0.6717, 0.8596, 0.6133], ["O", 0.4148, 0.2449, 0.7862], ["Sm", 0.7935, 0.0728, 0.7677], ["Sm", 0.4236, 0.9015, 0.8785], ["O", 0.1684, 0.3365, 0.9647], ["Sm", 0.4928, 0.1764, 0.8277], ["Sm", 0.6484, 0.9747, 0.9382], ["O", 0.5682, 0.8118, 0.8904], ["O", 0.2186, 0.7863, 0.9055], ["O", 0.1622, 0.0696, 0.9104], ["Sm", 0.1464, 0.0172, 0.8659], ["O", 0.7096, 0.5951, 0.784], ["Sm", 0.3315, 0.0351, 0.9378], ["O", 0.8344, 0.0953, 0.9027], ["O", 0.3733, 0.6596, 0.6117], ["O", 0.6607, 0.3204, 0.9651], ["O", 0.8032, 0.6532, 0.6151], ["Sm", 0.1971, 0.219, 0.6375], ["Sm", 0.399, 0.8445, 0.7083], ["O", 0.9957, 0.2484, 0.7888], ["O", 0.397, 0.9625, 0.7954], ["O", 0.3094, 0.2263, 0.8419], ["Sm", 0.9685, 0.8215, 0.6425], ["O", 0.8335, 0.1472, 0.9639], ["Sm", 0.7902, 0.5826, 0.8665], ["Sm", 0.1304, 0.4669, 0.7633], ["O", 0.9592, 0.6824, 0.7367], ["O", 0.0758, 0.0349, 0.674], ["Sm", 0.7657, 0.9677, 0.8595], ["Sm", 0.2004, 0.7901, 0.8167], ["Sm", 0.1769, 0.1916, 0.804], ["Sm", 0.8639, 0.9883, 0.6927], ["Sm", 0.9403, 0.3628, 0.6412], ["O", 0.8176, 0.4418, 0.6733], ["Sm", 0.5921, 0.3731, 0.6465], ["Sm", 0.0313, 0.1489, 0.9356], ["Sm", 0.4729, 0.5963, 0.8695], ["O", 0.6458, 0.8106, 0.9653], ["Sm", 0.3095, 0.0779, 0.6823], ["O", 0.0088, 0.0061, 0.6148], ["Sm", 0.0742, 0.9114, 0.7438], ["O", 0.929, 0.3875, 0.7326], ["O", 0.8248, 0.1577, 0.6749], ["O", 0.4927, 0.9994, 0.966], ["O", 0.1767, 0.8584, 0.9675], ["O", 0.3091, 0.0063, 0.7263], ["O", 0.7444, 0.9347, 0.803], ["O", 0.2943, 0.6871, 0.8483], ["O", 0.3498, 0.1745, 0.6152], ["O", 0.3186, 0.6837, 0.9658], ["Sm", 0.3497, 0.5296, 0.944], ["O", 0.2929, 0.4169, 0.7776], ["O", 0.847, 0.6618, 0.9648], ["O", 0.9197, 0.9959, 0.7382], ["O", 0.7066, 0.2327, 0.7856], ["O", 0.3151, 0.9743, 0.8483], ["O", 0.7037, 0.7257, 0.8484], ["O", 0.3346, 0.1885, 0.9665], ["O", 0.1333, 0.5209, 0.6661], ["O", 0.5345, 0.0898, 0.9088], ["O", 0.3804, 0.3075, 0.6701], ["O", 0.6119, 0.0246, 0.7306], ["Sm", 0.2454, 0.7213, 0.6379], ["Sm", 0.8548, 0.8101, 0.81], ["O", 0.194, 0.8185, 0.6788], ["O", 0.1518, 0.8387, 0.614], ["O", 0.8777, 0.5155, 0.9044], ["Sm", 0.5608, 0.6811, 0.6418], ["Sm", 0.0385, 0.5861, 0.7011], ["Sm", 0.4872, 0.1112, 0.7606], ["O", 0.0206, 0.5392, 0.7956], ["O", 0.023, 0.5441, 0.6124], ["O", 0.9651, 0.3503, 0.8637], ["O", 0.1433, 0.354, 0.6131], ["Sm", 0.0447, 0.6728, 0.9413], ["O", 0.7121, 0.3735, 0.8452], ["O", 0.9933, 0.9901, 0.9659], ["O", 0.4965, 0.4801, 0.6151], ["Sm", 0.501, 0.4493, 0.7635], ["Sm", 0.6734, 0.4883, 0.9389], ["Sm", 0.1269, 0.5641, 0.8807], ["O", 0.5404, 0.1489, 0.6706], ["O", 0.2439, 0.6463, 0.7296], ["O", 0.2759, 0.5029, 0.899]]}, "definitions": "The barrier for holes is the channel's valence edge less the insulator's, and that for electrons is the insulator's conduction edge less the channel's. By our own rule, the glass's valence edge passes over one filled level for every 20 anions, which in oxides usually puts it 0.2 to 0.7 eV under the highest, and with nitrogen can put it further. Its conduction edge passes over up to as many empty levels that are spread over fewer than ten atoms.", "notes_on_the_results": {"caveats": ["Half or more of this design's stacks partly crystallised, so its mean barriers aren't those of a wholly amorphous insulator."]}, "run_times": ["r²SCAN and HSE06 on the channel's crystal in our DFT code (8 atoms): 8 s on 16 vCPUs (Intel Xeon).", "melt, quench and vibrations of the glass with PET-MAD, 6 runs (95 atoms): 1,280 to 1,773 s each on 4 vCPUs (AMD EPYC).", "r²SCAN relaxation of the glass in our DFT code, 6 runs (95 atoms): 160 to 521 s each on 16 vCPUs (AMD EPYC, Intel Xeon).", "levels of the glass in our DFT code, once with HSE06 and twice with dielectric-dependent PBE0, 6 runs (95 atoms): 225 to 435 s each on 16 vCPUs (AMD EPYC, Intel Xeon).", "melt and quench of the insulator on the channel with PET-MAD, 10 runs (270 atoms): 891 to 1,647 s each on 16 vCPUs (AMD EPYC, Intel Xeon).", "r²SCAN relaxation of the stack in our DFT code, 10 runs (366 atoms): 288 to 755 s each on 16 vCPUs (AMD EPYC, Intel Xeon)."]}